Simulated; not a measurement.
{"formula": "Cs3KCu2Cl6", "space_group": "P-3m1", "property": "effective masses", "method": {"name": "r²SCAN+rVV10 without spin–orbit coupling or phonons, as the bare bands' conductivity masses, averaged over each edge's carriers at 300 K", "program": "The DFT code and BoltzTraP2 26.3.1", "known_error": "We have no test on bands as narrow as its holes', whose masses depend strongly on the functional, and whose real carriers often hop as small polarons, while in our tests the electrons' masses of 12 semiconductors were 8% off HSE06's."}, "notes": ["A carrier's mass is the harmonic mean over directions.", "The distance to the next band is the least at one k-point, among the states within 0.1 eV of the edge.", "Spin–orbit coupling splits a degenerate valence top, and can make the holes' density-of-states mass lighter.", "Values are capped at 50 mₑ. A heavier mass is only rough, and the interpolation's noise can make it far too light.", "The remaining notes are on the crystal's structure and ground state.", "r²SCAN binds monovalent Cu in halides too weakly against divalent Cu and the metal, by 0.3 to 0.5 eV for each Cu atom in our tests against measurement. So it makes the real CuCl, CuBr and CuI unstable, and halides with less Cu too stable.", "r²SCAN+rVV10 puts Cu's and Ag's filled d levels too high, so such a compound's gap is typically 1 to 2 eV too narrow, and can close."], "structure": {"cell": {"a": 7.7, "c": 8.942}, "sites": [["Cs", "1a", 0, 0, 0], ["Cs", "2d", "1/3", "2/3", 0.34], ["K", "1b", 0, 0, 0.5], ["Cu", "2d", "1/3", "2/3", 0.7291], ["Cl", "6i", 0.1691, 0.8309, 0.7159]], "relaxed_in": "r²SCAN+rVV10", "starting_structure": "a calculated one from the Alexandria database"}, "values": {"electron_mass_mₑ": 0.58, "electron_masses_by_direction_mₑ": {"in the ab plane": 0.56, "along c": 0.61}, "electron_density_of_states_mass_mₑ": 0.56, "effective_density_of_conduction_states_at_300_K_per_cm3": 1.1e+19, "conduction_bottom_at": "Γ", "distance_to_the_next_conduction_band_eV": 1.5, "hole_mass_mₑ": 14, "hole_masses_by_direction_mₑ": {"in the ab plane": 9.2, "along c": "over 50"}, "hole_density_of_states_mass_mₑ": 23, "effective_density_of_valence_states_at_300_K_per_cm3": 2.8e+21, "valence_top_at": "A", "distance_to_the_next_valence_band_eV": 0.0}, "ground_state": {"method": "r²SCAN+rVV10", "program": "dft", "energy_above_hull_meV_per_atom": 112, "magnetic_order": "none"}, "notes_on_the_results": {"notes": ["The valence band comes within 0.02 eV of its top at Γ too.", "Holes, whose edge lies at A: 9.22 mₑ in the ab plane and 580 along c, with a harmonic mean of 13.7. Their band comes within 0.02 eV of that edge at Γ, where the gap counts as direct. Their density-of-states mass, with all bands and valleys, is 23.3 mₑ. Two bands meet at the edge, to within 5 meV."]}, "run_times": {"this_property": ["r²SCAN+rVV10 single point with band energies, 2 runs (12 atoms, 18 k-points): 10 s (bands at 1 k-point) and 27 s (bands at 20 k-points) on 4 vCPUs (Intel Xeon).", "r²SCAN+rVV10 single point with band energies, 4 runs (12 atoms, 18 k-points): from 10 s (bands at 107 k-points) to 34 s (bands at 320 k-points) on 16 vCPUs (Intel Xeon), summing to 81 s.", "BoltzTraP2, band interpolation and Boltzmann transport (12 atoms, 5 bands, 132 irreducible k-points): 3 s on 4 vCPUs (AMD EPYC).", "Together these used 24 vCPU-minutes."]}}